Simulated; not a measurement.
{"formula": "NaBa3BiO6", "space_group": "R-3c", "property": "large polarons", "method": {"name": "r²SCAN, by Fröhlich's model and Feynman's solution of it, from the band masses, the Born charges and the vibrations at Γ", "program": "dft", "known_error": "In our tests on six simple semiconductors and halides, the electrons' coupling lay within 20% of the value that follows from measurements in five (listed by Devreese, arXiv:cond-mat/0004497) and was half of it in CuCl (whose measured phonon we took from memory), and holes, edges of d or f bands and compounds of Pb, Bi or Po weren't tested."}, "notes": ["Spin–orbit coupling is left out. Where an edge is made of the levels of Bi, other than s levels, it can change that carrier's mass severalfold, and the other values change with the mass.", "Masses are in electron masses, at the polar phonons' energy from each band edge, and α is the Fröhlich coupling. The model leaves out short-range forces, which can trap a carrier whatever its α.", "Here k is in the reciprocal vectors of the cell that is given.", "The remaining notes are on the crystal's structure and ground state.", "The gap in r²SCAN is typically 20 to 30% too narrow, by our tests."], "structure": {"cell": {"a": 10.432, "c": 12.121}, "sites": [["Na", "6a", 0, 0, 0.25], ["Ba", "18e", 0.3504, 0, 0.25], ["Bi", "6b", 0, 0, 0], ["O", "36f", 0.0214, 0.1753, 0.3972]], "relaxed_in": "r²SCAN", "starting_structure": "a calculated one from the Materials Project"}, "values": {"electron_frohlich_coupling": 2.45, "electron_polaron_binding_meV": 124, "electron_polaron_mass_m_e": 1.0, "hole_frohlich_coupling": 4.99, "hole_polaron_binding_meV": 265, "hole_polaron_mass_m_e": 12, "mean_longitudinal_polar_phonon_meV": 49}, "ground_state": {"method": "r²SCAN", "program": "dft", "energy_above_hull_meV_per_atom": 0, "magnetic_order": "none"}, "notes_on_the_results": {"notes": ["ε∞ is 3.96 and ε₀ is 15.2, and 1/ε∞ − 1/ε₀, as a mean over directions, is 0.187. The longitudinal polar modes that screen most lie between 22 and 68 meV. One mean stands for them only roughly.", "Electrons, at Γ: the conductivity mass is 0.62, and α uses ⟨√m⟩² = 0.59. Summed over the polar modes, α is 2.45, and with a mean phonon of 49 meV the length √(ħ/2mω) is 11.4 Å. The polaron is bound by 124 meV, and its mass is 1.0.", "Holes, at the zone-boundary point k = (0.5, 0.5, 0): the conductivity mass is 2.7, and α uses ⟨√m⟩² = 2.5. Summed over the polar modes, α is 4.99, and with a mean phonon of 49 meV the length √(ħ/2mω) is 5.6 Å. The polaron is bound by 265 meV, and its mass is 12. With the band's anisotropy, the coupling adds to the polaron's mass, to first order, as α = 5.50 would in a round band. So heavy a carrier, with so short a length, may really be a small polaron, which this model doesn't describe. The band is no ellipsoid, and by a rough estimate its warping could change the polaron's mass by a tenth to a fifth.", "Each band within 0.12 eV of an edge is calculated out to 0.4 Å⁻¹ from it, and interpolated smoothly between the calculated directions. The conductivity mass is from the carriers' mean squared speed in those bands, by Boltzmann's weights. Their kT is set to two fifths of the phonons' energy, so that a parabolic band's current would be carried at that energy.", "For the coupling and the range of masses, a band is taken as a parabola in each direction, which understates α and the polaron's mass where it flattens further out. Where it doesn't reach the phonons' energy, the parabola is fitted where it comes nearest to that, and is rough. In the coupling, a split-off band counts by its Boltzmann factor at 300 K, or is left out if it's over 0.04 eV away and flat in some direction. A polaron's mass is the conductivity mass times the factor that Feynman's whole solution gives for the ellipsoid that best fits its band."]}, "run_times": {"this_property": ["r²SCAN DFPT Γ-point phonons, permittivity and Born charges with their ground state (22 atoms, 54 k-points, further k-points of its own for the field's response): 69 s on 16 vCPUs (AMD EPYC).", "r²SCAN single point with band energies, 2 runs (22 atoms, 32 k-points): 12 s (bands at 56 k-points) and 17 s (bands at 105 k-points) on 16 vCPUs (AMD EPYC).", "r²SCAN single point with band energies (22 atoms, 32 k-points, bands at 169 k-points): 1.9 min on 4 vCPUs (Intel Xeon).", "Together these used 34 vCPU-minutes."]}}